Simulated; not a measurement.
{"title": "an adsorbed CoBr taking Br from the terrace, and leaving as CoBr₂, on Co(0001) with 1 Br on the cell's terrace", "sort": "a metal adatom's uptake of a ligand, and its desorption", "process": "chemical etching, by neutral molecules or atoms in a vacuum, with no ions, light or solvent", "equation": "*CoBr + *Br → CoBr₂(g)", "notation": "A star marks an atom or group that is bound to the metal, and (g) one molecule in the gas. The adatom is written with every ligand that touches it, whether or not that also touches the terrace.", "surface": "Co(0001), with one Co adatom as *CoBr, and 1 further Br on the terrace in each cell (1.2 per nm²). A learned potential relaxed 240 arrangements, and DFT 3 of the lowest that have just those ligands on the adatom, a further Br near it and a whole terrace. The lowest that kept those ligands and the terrace in DFT is used, and another form may be lower.", "series": [{"series": "A metal's adatom takes a ligand from the terrace and desorbs (the element that it takes: Br; the atoms of that element that it already has: 1; its other ligands, which are O atoms: 0; the atoms of that element on the cell's terrace: 1)", "what_changes": "the metal and its face", "here": "Co on Co(0001)"}, {"series": "A metal's adatom takes a ligand from the terrace and desorbs (the metal and its face: Co on Co(0001); the atoms of that element that it already has: 1; its other ligands, which are O atoms: 0; the atoms of that element on the cell's terrace: 1)", "what_changes": "the element that it takes", "here": "Br"}, {"series": "A metal's adatom takes a ligand from the terrace and desorbs (the metal and its face: Co on Co(0001); the element that it takes: Br; its other ligands, which are O atoms: 0; the atoms of that element on the cell's terrace: 1)", "what_changes": "the atoms of that element that it already has", "here": 1}, {"series": "A metal's adatom takes a ligand from the terrace and desorbs (the metal and its face: Co on Co(0001); the element that it takes: Br; the atoms of that element that it already has: 1; its other ligands, which are O atoms: 0)", "what_changes": "the atoms of that element on the cell's terrace", "here": 1}], "method": {"slab": "The slab was cut from the bulk crystal, with 4 atomic layers. The lowest 2 are held at the bulk's places. For this record DFT relaxed all but the 32 held atoms of the slab's 67 (Co₆₅Br₂), in a periodic cell of 9.85 by 9.85 Å at 120° (0.84 nm²) that is 22.5 Å high.", "dft": "Plane-wave PAW DFT, with a cutoff of 510 eV (around which the plane waves fade out), a 3×3 mesh of k-points shifted from Γ by 0.5 and 0.5 of a step, Gaussian smearing of 0.2 eV and a dipole correction. Each gas is one molecule in a box, at the same cutoff. Structures were converged on r²SCAN+rVV10's own forces, to 0.03 eV/Å unless a doubt says otherwise, by our optimiser, in which a learned potential only chooses the next point. Each energy is then a single point with a search for lower electronic states, magnetic ones included. That search keeps the metal's magnetic order.", "search": "Paths were searched with the potential PET-OMat (PET-OMat-S 1.0, learned from PBE with spin), with D3(BJ) added. From 2 choices of reacting atoms it relaxed 98 poses with the bonds half made, tried to climb from 7 of them to saddles, and drove the bonds from 10 other starts, and found 10 paths, repeats included. The choices were of these sorts: with Br pulled along the terrace; with Br pulled off the terrace. 5 of the lowest paths were then tried in DFT. The record gives the lowest, preferring those without side reactions. Each saddle has a negative curvature in DFT, and was followed down on both sides. A lower path, or another reaction altogether, may exist. Beside those counts, a second search from 25 new starts, with another learned potential, offered DFT two further paths. The path that is given came from it. The path leaves out a move of over 1 Å on the terrace. So a learned potential tried 259 hops, turns and uptakes, in search of a whole route, with any minima that the terrace's symmetry or an exchange of like atoms relates taken as one. DFT sized 1 route, by a few steps of relaxation at new minima, and across the proposed modes of new saddles.", "zero_point_terms": "They are harmonic, from the vibrations of 9 atoms at and around the reacting bonds, with all the others held.", "warnings": "The optimiser's points go through the program's interface for dynamics, which can warn of a trajectory's energy whenever the search jumps to an unrelated structure. A real change of electronic state at a given structure shows against its single point, and is then listed as a doubt."}, "known_errors": ["This sort of step hasn't been checked against measurements. In a related check of 14 measured bonds of H, O, Cl and I atoms to metals, r²SCAN+rVV10 overbound by a mean 12% (28% in the four with a halogen), where RPBE erred by 5%.", "In 25 such steps whose site and path were searched again, from other seeds and harder, the barrier moved by a mean 0.09 eV (16%). It fell by 0.1 to 0.2 eV in four, and rose by 0.1 to 0.5 eV in six. ", "Energies are electronic ones, extrapolated to no smearing, with no zero-point, thermal or entropy terms and no spin–orbit coupling. They hold for this slab and coverage, and the slab's size wasn't varied for this case.", "The adatom stands for one that a step edge, an ion or earlier etching has supplied, and the cost of making it isn't included. Real metals often etch through a thicker reacted layer, or as dimers and trimers, which weren't calculated."], "doubts": ["The leaving molecule has an open shell, for which semilocal DFT without spin–orbit coupling is less sure. That bears only on the energies to the gas.", "Some of these results are doubtful; see the notes after them."], "reacting_bonds": {"mechanism_searched": "The adatom binds one more Br, which may also stay bound to the terrace. The path ends at the adsorbed CoBr₂, if that has a minimum, and the desorption is then given only as an energy.", "bonds_to_form": ["Co65–Br67"], "bonds_free_to_break_or_stay": ["Co50–Br67", "Co62–Br67"]}, "outcome": "One saddle was found on the path. The step's largest rise is from the surface before the step to the products apart. The barrier's saddle is that of the approach across the terrace, with the new bond's atoms still 3.5 Å apart. The barrier counts from before a move of 1.5 Å to the path's start, whose own saddle wasn't located. At the path's end the new ligand is on 3 terrace atoms.", "values": [{"quantity": "barrier", "definition": "The energy of the saddle less that of the surface before the step. The path itself starts 0.03 eV above the latter, and no saddle between those two was converged.", "eV": {"r²SCAN+rVV10": 0.17, "rev-vdW-DF2": 0.08, "RPBE": 0.15}, "agreement": "The slab's 2 methods with dispersion span 0.09 eV, or 53% of r²SCAN+rVV10's value.", "zero_point_term_to_add_eV": {"r²SCAN+rVV10": -0.02}}, {"quantity": "reverse barrier", "definition": "The energy of the saddle less that of the path's end.", "eV": {"r²SCAN+rVV10": 0.16, "rev-vdW-DF2": 0.03, "RPBE": 0.01}, "agreement": "The slab's 2 methods with dispersion span 0.13 eV, or 81% of r²SCAN+rVV10's value.", "zero_point_term_to_add_eV": {"r²SCAN+rVV10": -0.01}}, {"quantity": "largest rise", "definition": "Each method's own largest rise from one state to a later one, between the reactants and the products, among the states that it calculated. In r²SCAN+rVV10 it's from the surface before the step to the products apart.", "eV": {"r²SCAN+rVV10": 3.49, "rev-vdW-DF2": 3.39, "RPBE": 2.0}, "agreement": "The slab's 2 methods with dispersion span 0.10 eV, or 3% of r²SCAN+rVV10's value.", "zero_point_term_to_add_eV": {"r²SCAN+rVV10": -0.02}}, {"quantity": "reaction energy", "definition": "The energy of the products apart less that of the surface before the step. It's negative where the step releases energy. The surface after was relaxed from this path's end, and may not be in its lowest form.", "eV": {"r²SCAN+rVV10": 3.49, "rev-vdW-DF2": 3.39, "RPBE": 2.0}, "agreement": "The slab's 2 methods with dispersion agree on the sign, and span 0.10 eV, or 3% of r²SCAN+rVV10's value. RPBE, without dispersion, has the same sign as r²SCAN+rVV10.", "zero_point_term_to_add_eV": {"r²SCAN+rVV10": -0.02}}, {"quantity": "reaction energy before anything leaves", "definition": "The energy of the path's end less that of the surface before the step. The path's end may not be the adsorbed product's lowest form.", "eV": {"r²SCAN+rVV10": 0.01, "rev-vdW-DF2": 0.05}, "zero_point_term_to_add_eV": {"r²SCAN+rVV10": -0.01}}, {"quantity": "desorption energy of what leaves", "definition": "The energy of the products apart less that of the path's end. It includes the surface's relaxation afterwards, and no barrier to it was searched for. The path's end may not be the adsorbed product's lowest form.", "eV": {"r²SCAN+rVV10": 3.47, "rev-vdW-DF2": 3.34, "RPBE": 1.86}, "agreement": "The slab's 2 methods with dispersion agree on the sign, and span 0.13 eV, or 4% of r²SCAN+rVV10's value. RPBE, without dispersion, has the same sign as r²SCAN+rVV10.", "zero_point_term_to_add_eV": {"r²SCAN+rVV10": -0.02}}], "rate_constants": {"about": "log₁₀ of rates in s⁻¹ over one saddle at one site, by harmonic transition-state theory. Each takes its method's energies, and r²SCAN+rVV10's quantum vibrations of the atoms that the zero-point terms cover, with those under 50 cm⁻¹ raised to that. The spread is that of the methods with dispersion. It isn't the whole error, since tunnelling, other paths, anharmonic motion and the other atoms' entropy are left out. None is given where a barrier is too low for the theory, or from a molecule that the method binds by under 3kT. They haven't been checked against measurements, and aren't rates of growth or etching.", "tables": [{"of": "From the surface before the step over the saddle. The products lie above this saddle, so the whole step can be far slower.", "rates": [{"celsius": 25, "log10_per_second": {"r²SCAN+rVV10": 10.0, "rev-vdW-DF2": 11.5, "RPBE": 10.4}, "spread_in_decades": 1.5}, {"celsius": 250, "log10_per_second": {"r²SCAN+rVV10": 11.3, "rev-vdW-DF2": 12.1, "RPBE": 11.5}, "spread_in_decades": 0.8}, {"celsius": 600, "log10_per_second": {"r²SCAN+rVV10": 11.9, "rev-vdW-DF2": null, "RPBE": 12.0}}]}, {"of": "Backwards from the path's end over the saddle.", "rates": [{"celsius": 25, "log10_per_second": {"r²SCAN+rVV10": 10.0, "rev-vdW-DF2": null, "RPBE": null}}, {"celsius": 250, "log10_per_second": {"r²SCAN+rVV10": 11.1, "rev-vdW-DF2": null, "RPBE": null}}, {"celsius": 600, "log10_per_second": {"r²SCAN+rVV10": 11.8, "rev-vdW-DF2": null, "RPBE": null}}]}]}, "notes": ["A separate search found no form of the adsorbed product that lies more than 0.05 eV below the path's end in r²SCAN+rVV10.", "The first search's path had its top at +0.17 eV from the surface before the step in r²SCAN+rVV10, and a saddle at which none of the step's bonds was clearly changing. So the search was repeated from another seed. That gave a path whose saddles and end reach +0.16 eV, and whose reaction energy, with any further reactions, is +3.49 eV. It was less sound or not clearly better, so this record gives the first. The first's reaction energy is +3.48 eV."], "states": {"about": "All of these are r²SCAN+rVV10's, unless a key names another method. An atom's number is its place in the cell, and a bonded neighbour is any atom within about 1.3 times the sum of the covalent radii, which at a saddle can be a mere contact. Energies count from the surface before the step, with any arriving gas far away. An imaginary wavenumber is from DFT's curvature along a direction that the optimiser's model gave, so its size is a lower limit. Atoms' moments are Hirshfeld's. Where a molecule has no bound empty level, its LUMO is a state of its box. A d band's centre is taken from 10 eV below the Fermi level to 5 eV above. The dipole is the whole cell's, and is positive where its positive end is on top.", "in_order": [{"state": "the surface before the step", "is": "a minimum", "energy_eV": 0.0, "lengths_Å": {"Co65–Br67": 3.99, "Co50–Br67": 2.48, "Co62–Br67": 2.47}, "bonded_neighbours_Å": {"Co50": "9 Co at 2.41 to 2.54, Br67 2.48", "Co62": "9 Co at 2.41 to 2.55, Br67 2.47", "Co65": "Co60 2.23, Co55 2.25, Co56 2.46, Co59 2.80, Br66 2.35", "Br67": "Co62 2.47, Co50 2.48, Co51 2.50"}, "bader_charges_e": {"Co50": 0.1, "Co62": 0.09, "Co65": 0.32, "Br67": -0.47}, "moments_muB": {"cell": 117.58, "Co50": 1.78, "Co62": 1.78, "Co65": 2.14, "Br67": 0.09}, "work_function_eV": 4.89, "d_band_centres_from_the_fermi_level_eV": {"Co50": -1.83, "Co62": -1.83, "Co65": -2.02}, "cell's_moment_by_method_muB": {"r²SCAN+rVV10": 117.6, "rev-vdW-DF2": 108.5, "RPBE": 109.6}, "dipole_e_Å": 0.12}, {"state": "the path's start", "is": "a minimum", "energy_eV": 0.03, "lengths_Å": {"Co65–Br67": 4.13, "Co50–Br67": 2.5, "Co62–Br67": 2.46}, "other_bonds_since_the_reactants": "Co64–Br66 formed"}, {"state": "the saddle", "is": "a saddle", "energy_eV": 0.17, "lengths_Å": {"Co65–Br67": 3.52, "Co50–Br67": 2.51, "Co62–Br67": 2.47}, "angles_deg": {"Co50–Br67–Co65": 77, "Co62–Br67–Co65": 113}, "imaginary_wavenumber_per_cm": 38, "bonded_neighbours_Å": {"Co50": "9 Co at 2.41 to 2.55, Br67 2.51", "Co62": "9 Co at 2.41 to 2.58, Br67 2.47", "Co65": "Co55 2.23, Co56 2.25, Co60 2.43, Co51 2.81, Br66 2.48", "Br67": "Co62 2.47, Co50 2.51, Co51 2.53"}, "bader_charges_e": {"Co50": 0.1, "Co62": 0.09, "Co65": 0.3, "Br67": -0.49}, "moments_muB": {"cell": 117.69, "Co50": 1.8, "Co62": 1.78, "Co65": 2.19, "Br67": 0.09}, "work_function_eV": 4.61, "dipole_e_Å": 0.25, "other_bonds_since_the_reactants": "Co51–Co65 and Co60–Br66 formed, and Co59–Co65 parted"}, {"state": "the path's end", "is": "a minimum", "energy_eV": 0.01, "lengths_Å": {"Co65–Br67": 2.56, "Co50–Br67": 2.58, "Co62–Br67": 2.65}, "bonded_neighbours_Å": {"Co50": "9 Co at 2.42 to 2.54, Br67 2.58", "Co62": "9 Co at 2.43 to 2.52, Br67 2.65", "Co65": "Co56 2.32, Co55 2.37, Co51 2.38, Br66 2.47, Br67 2.56", "Br67": "Co65 2.56, Co50 2.58, Co51 2.59, Co62 2.65"}, "bader_charges_e": {"Co50": 0.09, "Co62": 0.07, "Co65": 0.42, "Br67": -0.49}, "moments_muB": {"cell": 117.36, "Co50": 1.8, "Co62": 1.81, "Co65": 2.06, "Br67": 0.1}, "work_function_eV": 4.52, "dipole_e_Å": 0.3, "other_bonds_since_the_reactants": "Co51–Co65, Co55–Br66 and Co60–Br66 formed, and Co59–Co65 and Co60–Co65 parted"}, {"state": "the surface after the step", "is": "a minimum", "bonded_neighbours_Å": {"Co50": "9 Co at 2.39 to 2.46", "Co62": "9 Co at 2.39 to 2.46"}, "bader_charges_e": {"Co50": -0.02, "Co62": -0.02}, "moments_muB": {"cell": 114.57, "Co50": 1.8, "Co62": 1.8}, "work_function_eV": 5.11, "cell's_moment_by_method_muB": {"r²SCAN+rVV10": 114.6, "rev-vdW-DF2": 106.6, "RPBE": 107.5}, "dipole_e_Å": 0.02}, {"state": "the leaving gas", "is": "a molecule of CoBr₂", "lengths_Å": {"Co65–Br67": 2.2}, "bonded_neighbours_Å": {"Co65": "Br66 2.20, Br67 2.20", "Br67": "Co65 2.20"}, "bader_charges_e": {"Co65": 0.94, "Br67": -0.47}, "moments_muB": {"molecule": 3.0, "Co65": 2.56, "Br66": 0.22, "Br67": 0.22}, "homo_lumo_gap_eV": {"r²SCAN+rVV10": 1.88}}]}, "structures": {"about": "Positions in Å of the reacting groups and the atoms that hold them, with the vacuum along +z. The minima and saddles are r²SCAN+rVV10's. The slab is periodic in its plane, so two bonded atoms may be printed a cell apart.", "the path's start": "Co50 0.02 2.82 12.06; Co51 -1.23 5.02 12.10; Co55 1.22 4.92 11.93; Co56 0.04 7.09 12.12; Co59 3.64 4.98 12.16; Co60 2.48 7.20 11.86; Co62 -2.52 2.82 12.03; Co64 4.92 7.13 12.09; Co65 1.78 6.20 13.71; Br66 4.17 6.07 14.41; Br67 -1.31 3.47 14.07", "the saddle": "Co50 0.03 2.82 12.05; Co51 -1.20 5.05 12.20; Co55 1.24 4.91 11.90; Co56 -0.05 7.15 11.94; Co59 3.70 4.97 12.08; Co60 2.44 7.12 12.12; Co62 -2.50 2.83 12.04; Co64 4.93 7.11 12.00; Co65 0.88 6.15 13.72; Br66 3.26 6.16 14.43; Br67 -1.28 3.40 14.11", "the path's end": "Co50 0.02 2.82 12.05; Co51 -1.26 5.02 12.05; Co55 1.25 4.94 11.97; Co56 -0.03 7.16 11.95; Co59 3.71 4.96 12.06; Co60 2.44 7.15 12.10; Co62 -2.50 2.84 12.06; Co64 4.94 7.12 11.98; Co65 0.08 5.82 13.84; Br66 2.51 5.69 14.27; Br67 -1.15 3.60 14.21"}, "notes_on_the_results": {"doubts": ["At the saddle none of the step's own bonds is clearly forming or breaking: each is either well beyond a bond's length or little changed by the unstable mode, in which Br66 moves most. So it's either a very loose saddle or that of another motion on the way, such as a group's turning. Values that rest on it are this path's, and a better path may lie lower."]}, "run_times": ["search for an adatom's site with the learned potential PET-OMat and D3(BJ), 2 runs (67 atoms): 264 to 280 s each on 16 vCPUs (AMD EPYC).", "r²SCAN+rVV10 relaxation, with the learned potential PET-OMat choosing the steps, 9 runs (64 to 67 atoms): 388 to 1,245 s each on 16 vCPUs (AMD EPYC, Intel Xeon).", "r²SCAN+rVV10 single point, with a search for lower electronic states, 15 runs (64 to 67 atoms): 265 to 978 s each on 16 vCPUs (AMD EPYC, Intel Xeon).", "r²SCAN+rVV10 relaxations of a molecule in the DFT code, from several shapes and spins (3 atoms): 2,636 s on 8 vCPUs (AMD EPYC).", "search for the step's paths with the learned potential PET-OMat and D3(BJ), 2 runs (67 atoms): 245 to 570 s each on 16 vCPUs (AMD EPYC).", "starts for a second search with the learned potential PET-OMat and D3(BJ), 2 runs (67 atoms): 126 to 154 s each on 8 vCPUs (AMD EPYC).", "searches for saddles and their ends with a learned potential, and not DFT, 7 runs (67 atoms): 20 to 55 s each on one shared H100.", "single points on a second search's paths with the learned potential PET-OMat and D3(BJ), 2 runs (67 atoms): 20 to 22 s each on 4 vCPUs (AMD EPYC, Intel Xeon).", "r²SCAN+rVV10 search for saddles and their ends in the DFT code, with the learned potential PET-OMat choosing the steps, 2 runs (67 atoms): 4,041 to 7,910 s each on 16 vCPUs (AMD EPYC).", "r²SCAN+rVV10 relaxation of a molecule in the DFT code, with the learned potential PET-MAD choosing the steps, 3 runs (3 atoms): 45 to 65 s each on 8 vCPUs (AMD EPYC).", "r²SCAN+rVV10 single point of a molecule in the DFT code, with a search for lower electronic states, 3 runs (3 atoms): 33 to 66 s each on 8 vCPUs (AMD EPYC).", "rev-vdW-DF2 single point of a molecule in the DFT code, with a search for lower electronic states, 2 runs (3 atoms): 35 to 46 s each on 8 vCPUs (AMD EPYC, Intel Xeon).", "RPBE single point of a molecule in the DFT code, with a search for lower electronic states, 2 runs (3 atoms): 16 to 28 s each on 8 vCPUs (AMD EPYC, Intel Xeon).", "rev-vdW-DF2 single point, with a search for lower electronic states, 2 runs (67 atoms): 130 to 484 s each on 16 vCPUs (AMD EPYC, Intel Xeon).", "RPBE single point, with a search for lower electronic states, 2 runs (67 atoms): 219 to 479 s each on 16 vCPUs (AMD EPYC, Intel Xeon).", "rev-vdW-DF2 single points on 3 structures in the DFT code, with a search for lower electronic states, 2 runs (67 atoms): 755 to 1,462 s each on 16 vCPUs (AMD EPYC, Intel Xeon).", "RPBE single points on 3 structures in the DFT code, with a search for lower electronic states, 2 runs (67 atoms): 498 to 979 s each on 16 vCPUs (Intel Xeon).", "r²SCAN+rVV10 force constants by finite differences in the DFT code, 7 runs (64 to 67 atoms): 1,678 to 3,692 s each on 16 vCPUs (AMD EPYC, Intel Xeon).", "r²SCAN+rVV10 force constants by finite differences in the DFT code, 2 runs (3 atoms): 146 to 185 s each on 8 vCPUs (AMD EPYC, Intel Xeon).", "relaxations with a learned potential, and not DFT (67 atoms): 1 s on one shared H100.", "r²SCAN+rVV10 rough relaxation of a proposed saddle across its mode in the DFT code, with the learned potential PET-OMat choosing the steps, 3 runs (67 atoms): 438 to 847 s each on 16 vCPUs (AMD EPYC, Intel Xeon).", "r²SCAN+rVV10 rough relaxation of a proposed minimum in the DFT code, with the learned potential PET-OMat choosing the steps, 3 runs (67 atoms): 611 to 1,070 s each on 16 vCPUs (AMD EPYC 9755, Intel Xeon 6975P-C)."]}